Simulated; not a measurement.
{"formula": "LaAu4Zn2", "space_group": "I4/mmm", "property": "Bader charges", "method": {"name": "r²SCAN, with Bader's analysis of the density", "program": "our DFT code", "known_error": "In our tests on over 100 crystals, our DFT code's and VASP's mean charges of an element differed by 0.01 e in the median, and by about 0.3 e at most, in perchlorates, where our DFT code's match a calculation with all the electrons."}, "notes": ["A Bader charge is not an oxidation state: in a salt it's usually smaller, and in an alloy it also counts how the atoms share the space.", "Our own script averages the atoms' charges, and gives any maximum of the density on a bond between two like atoms of a non-metal or metalloid to those atoms.", "Electrons between the atoms, as in an electride, count as an atom's unless the density has a maximum there.", "The values leave out spin–orbit coupling."], "structure": {"cell": {"a": 7.039, "c": 5.374}, "sites": [["La", "2a", 0, 0, 0], ["Au", "8h", 0.3019, 0.3019, 0], ["Zn", "4d", 0, 0.5, 0.25]], "relaxed_in": "r²SCAN", "starting_structure": "a calculated one from the Alexandria database"}, "values": {"mean_charges_e": {"La": 1.69, "Au": -0.66, "Zn": 0.48}, "mean_basin_volumes_Å3": {"La": 19.8, "Au": 21.7, "Zn": 13.2}}, "ground_state": {"method": "r²SCAN", "program": "our DFT code", "energy_above_hull_meV_per_atom": 0, "magnetic_order": "none"}, "run_times": {"this_property": ["Our DFT code, r²SCAN single point with Bader charges (7 atoms, 9×9×9 k-mesh): 15 s on 4 vCPUs (AMD EPYC)."]}}